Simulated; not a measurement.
{"formula": "ZrTi6Sn6", "space_group": "P6/mmm", "property": "electric field gradients and quadrupole couplings", "method": {"name": "r²SCAN", "program": "dft", "known_error": "In our tests on 74 crystals, none a known magnet or with a U, 83 quadrupole couplings lay typically 10% from the measured ones, but small ones can be far off, and in four salts with nearly degenerate d orbitals Fe's Mössbauer splittings were mostly 1.6 to 3 times too large."}, "notes": ["The gradients are for atoms at rest. Vzz is the tensor's principal value of largest size. A coupling is the size of eQVzz/h, for the isotope's tabulated quadrupole moment Q (Stone, IAEA, INDC(NDS)-0833, 2021). A site's number counts its element's sites in the structure's order.", "Spin–orbit coupling is left out, which can move the gradients at and beside Sn. In our tests it moved some heavy elements' by next to nothing, and Bi's in Bi₂Se₃ by over half.", "The gradients are those of the magnetic state, whose order, uneven filling of the orbitals or slight distortion can give a site a gradient or an asymmetry that the structure's symmetry forbids. Where it makes a site's atoms differ, the largest is given. An NQR line leaves out the hyperfine field of that order, which would split it.", "The remaining notes are on the crystal's structure and ground state.", "r²SCAN can give a metal moments that are too large, or that the real one lacks, and can choose the wrong order."], "caution": "Some of these results are doubtful; see the notes after them.", "values": {"sites": {"Zr": {"Vzz_1e21_V_per_m2": -3.88, "asymmetry": 0.0, "isotope": "91Zr", "quadrupole_coupling_size_MHz": 16.5, "highest_NQR_line_MHz": 4.96}, "Ti": {"Vzz_1e21_V_per_m2": -3.87, "asymmetry": 0.52, "Vzz_axis": "at right angles to c", "isotope": "49Ti", "quadrupole_coupling_size_MHz": 23.1, "highest_NQR_line_MHz": 4.81}, "Sn1": {"Vzz_1e21_V_per_m2": -20.0, "asymmetry": 0.0}, "Sn2": {"Vzz_1e21_V_per_m2": -26.0, "asymmetry": 0.0}, "Sn3": {"Vzz_1e21_V_per_m2": 17.1, "asymmetry": 0.0}}}, "structure": {"cell": {"a": 5.67, "c": 9.535}, "sites": [["Zr", "1a", 0, 0, 0], ["Ti", "6i", 0.5, 0, 0.2466], ["Sn", "2c", "1/3", "2/3", 0], ["Sn", "2d", "1/3", "2/3", 0.5], ["Sn", "2e", 0, 0, 0.314]], "relaxed_in": "r²SCAN", "starting_structure": "a calculated one from the Alexandria database"}, "ground_state": {"method": "r²SCAN", "program": "dft", "energy_above_hull_meV_per_atom": 0, "magnetic_order": "antiferromagnetic"}, "notes_on_the_results": {"notes": ["At Zr, Sn1, Sn2 and Sn3, a coarser mesh of k-points may change the gradient by up to a quarter, or by 0.04 × 10²¹ V/m² where it is small."]}, "run_times": {"this_property": ["r²SCAN single point with electric field gradients, 2 runs (26 atoms, spin-polarised): 31 s (192 k-points) and 40 s (243 k-points) on 16 vCPUs (AMD EPYC)."]}}